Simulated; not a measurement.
{"property": "XPS core-level shifts at a defect", "host": "monoclinic HfO₂", "formula": "HfO2", "space_group": "P2_1/c", "defect": "an interstitial H", "symbol": "H_i(-1)", "charge": -1, "series": ["Core-level shifts of the host's atoms around an interstitial guest in monoclinic HfO₂"], "method": "Every value is calculated by DFT, and not measured, in the plane-wave PAW program VASP 6.6.1. The cell has 144 sites, on a lattice from r²SCAN in our DFT code, with one mean-value k-point, a cutoff of 410 eV and the PAW files H, Hf_sv_GW and O. The start is the lowest state of this charge in an earlier search of many sites, shapes and spins, in r²SCAN and HSE06. Its relaxation is in the meta-GGA r²SCAN, as a closed shell. That state's bonds, charges and core levels are used to choose at most three atoms, within 5.5 Å of the defect. On that structure, r²SCAN, the screened hybrid HSE06 and the GGA PBEsol give each one's binding energy as the difference of two total energies (ΔSCF), without and with a whole core hole. Its electron leaves the cell, the valence electrons relax, and the atoms and the other core electrons are held. The hole has no spin, and there is no spin–orbit coupling. Such an energy holds a constant of the PAW file, so only its shift is given, from a reference in the same supercell. Our own code aligns each cell with the perfect one by its far atoms' core levels, and takes out the potential of a charged defect's images, as Kumagai and Oba's point charges (Phys. Rev. B 89, 195205) in the crystal's calculated static permittivity. Bader charges are from critic2, with the smooth valence density summed in the whole density's basins, so they can differ from all-electron ones. The warm-ups start from neutral atoms' density, which in a charged cell draws a harmless warning from VASP's mixer (BRMIX).", "definitions": "A positive shift is to a higher binding energy. It's that between two peaks of one sample, with one Fermi level, in the limit of few defects. A defect that moves the Fermi level also moves all the peaks together, which isn't counted. A charged defect's own potential is counted, with no screening by free carriers or by a nearby defect of the other sign. The initial-state part is from the Kohn–Sham core level in the ground state, and the screening part is the rest, which is negative where the electrons screen the hole better than at the reference. The final state is the one that an SCF with a closed shell reached, and there are no satellites, widths or intensities. Few atoms lie beside a dilute defect, so a shift doesn't show that its peak could be seen. A small v is a vacancy.", "lab_check": "This method missed its lab check, whose mark was a mean miss of 25%. On 36 shifts of a host's atom with one or two known bonds changed, r²SCAN's mean miss was 0.63 eV, or 56% of the measured shifts' mean size (59% in HSE06 and 52% in PBEsol). Of the 34 that were measured at 0.3 eV or more, it gave 33 the right sign and 1 almost no shift, but it gave the smaller shift of Si–H in silicon the wrong sign. All are lines of O, C, Si, Ge or As, so no metal's line was checked, and none was measured at a lone defect in a bulk crystal. They are of the same bond at a surface, at an interface or in a film, where its strain, screening and charge differ. Our shift was too large in 13 of the 14 where our defect was charged (mostly O–H), and too small in 15 of the 22 where it was neutral. On 6 shifts between two forms of a guest, mostly in heavily doped or implanted samples, r²SCAN's mean miss was 2.55 eV (89%), with every sign right. Most of that miss is from two shifts in SiO₂ between forms of opposite charge, which it made about 2.5 times too large.", "known_error": "In our tests in r²SCAN, a cell about twice as large moved 35 shifts at 16 charged defects by a mean 0.02 eV (1.5% of their mean size) and at most 0.08, and 12 shifts at 6 neutral ones by a mean 0.04 eV (6%) and at most 0.15, at a deep defect in silicon. A cutoff of 600 eV with harder PAW files for the light elements moved 20 shifts by a mean 0.01 eV (0.7%). Like atoms' core levels in the perfect cells differ by up to 0.04 eV, and mostly by under 0.01, so a shift of under 0.1 eV means little. Searching 61 defects again, with three times the random moves, found a lower state at 7 of their 183 stable charges (4%).", "notes": ["H has no core level.", "In our tests on a few gas molecules, this PAW file for Hf, with its frozen core, made Hf 4f shifts from the HfO₂ molecule's line about 0.3 eV (19%) larger than all-electron ΔSCF's in PySCF."], "lines": [{"line": "Hf 4f", "atom": "Hf3", "which": "the Hf whose bonds the defect changes most, or one of several such, which is on or near a site of its own, 2.0 Å from the nearest part of the defect", "neighbours_in_r²SCAN": "1 H at 1.99 Å and 7 O at 2.05 to 2.31 Å", "Bader_charge_in_r²SCAN_e": 2.58, "against": "the line of Hf in the perfect crystal", "shift_eV": {"r²SCAN": -0.53, "HSE06": -0.56, "PBEsol": -0.51}, "agreement_between_methods": "The three methods agree on the sign. They span 0.05 eV, or 9% of their mean size.", "parts_in_r²SCAN_eV": {"initial_state": -0.37, "screening": -0.16}, "alignment_and_images_included_in_r²SCAN_eV": -0.16, "reference_sites_in_r²SCAN": [{"neighbours": "7 O at 2.04 to 2.25 Å", "Bader_charge_e": 2.65}]}, {"line": "O 1s", "atom": "O5", "which": "of the O at and around the defect, the one with the largest initial-state shift, which is on or near a site of its own, 2.2 Å from the nearest part of the defect", "neighbours_in_r²SCAN": "4 Hf at 2.09 to 2.30 Å", "Bader_charge_in_r²SCAN_e": -1.34, "against": "the line of O on the same kind of site in the perfect crystal", "shift_eV": {"r²SCAN": -0.56, "HSE06": -0.58, "PBEsol": -0.52}, "shift_from_the_mean_line_of_all_its_sites_eV": {"r²SCAN": -0.31, "HSE06": -0.32, "PBEsol": -0.28}, "agreement_between_methods": "The three methods agree on the sign. They span 0.06 eV, or 11% of their mean size.", "parts_in_r²SCAN_eV": {"initial_state": -0.52, "screening": -0.04}, "alignment_and_images_included_in_r²SCAN_eV": -0.16, "reference_sites_in_r²SCAN": [{"is_this_atom's": true, "share": 0.5, "neighbours": "4 Hf at 2.14 to 2.25 Å", "Bader_charge_e": -1.35, "shift_from_the_mean_eV": 0.24}, {"share": 0.5, "neighbours": "3 Hf at 2.04 to 2.14 Å", "Bader_charge_e": -1.29, "shift_from_the_mean_eV": -0.24}]}], "structure_in_r²SCAN": {"shape": "One H lies between the sites, with 2 Hf at 1.99 Å and 4 O at 2.14 to 2.25 Å.", "largest_force_eV_per_Å": 0.03, "triplet_above_the_closed_shell_at_this_structure_and_k_point_eV": 3.99, "nearest_and_most_shifted_atoms": {"columns": "atom, x, y and z (Å from the defect's middle), Bader charge (e), and initial-state shift (eV; Hf 4f and O 1s) from its own site in the perfect crystal, or for one of the defect's own atoms from its reference", "rows": ["H1 0.000 0.000 0.000 -0.51 –", "Hf2 -0.028 1.927 -0.492 +2.58 -0.35", "Hf3 -0.483 -0.092 1.932 +2.58 -0.37", "O4 1.339 0.760 -1.491 -1.28 -0.40", "O5 -1.846 1.020 0.456 -1.34 -0.52", "O6 -1.221 -1.660 0.658 -1.34 -0.28", "O7 0.619 1.580 1.474 -1.28 -0.16", "Hf8 -2.230 -0.515 -0.963 +2.64 -0.18", "O9 1.662 -2.009 -0.303 -1.30 -0.15", "O10 -0.675 -1.640 -1.974 -1.35 -0.21", "O11 -1.164 0.983 -2.183 -1.35 -0.12", "O12 1.244 -1.156 2.280 -1.30 -0.16", "Hf13 2.853 -0.517 -1.039 +2.64 -0.18", "Hf14 -0.062 -3.113 -0.563 +2.65 -0.15", "Hf15 0.403 -0.078 -3.196 +2.65 -0.16", "O16 1.657 3.153 -0.254 -1.29 -0.28", "O17 -1.155 3.628 0.642 -1.35 -0.32", "O18 -3.475 -2.023 -0.286 -1.30 -0.31", "Hf19 -2.716 2.507 1.633 +2.64 -0.42", "Hf20 -2.738 -2.699 1.627 +2.64 -0.32"]}, "primitive_cell_Å": ["5.1136 0.0000 -0.0068", "0.0000 5.1816 0.0000", "-0.8647 0.0000 5.2237"], "supercell_matrix": [[-1, 2, -1], [1, 2, 1], [2, -1, -1]], "nearest_image_Å": 12.4}, "run_times": ["r²SCAN relaxation in VASP, with core levels and a triplet's single point (145 atoms): 704 s on 16 vCPUs (AMD EPYC).", "r²SCAN relaxation of the perfect cell in VASP, with core levels and Bader charges (144 atoms): 341 s on 16 vCPUs (AMD EPYC).", "r²SCAN single point in VASP, and its Bader charges in critic2, 2 runs (144 to 145 atoms): 274 to 430 s each on 16 vCPUs (AMD EPYC).", "r²SCAN single points without a core hole and with each, in VASP, from a semilocal warm-up, 3 runs (144 to 145 atoms): 580 to 891 s each on 16 vCPUs (AMD EPYC).", "HSE06 single point without a core hole, in VASP, from a semilocal warm-up, 2 runs (144 to 145 atoms): 1,096 to 1,294 s each on 16 vCPUs (AMD EPYC, Intel Xeon).", "HSE06 single point with a core hole, in VASP, from a semilocal warm-up, 5 runs (144 to 145 atoms): 1,254 to 1,734 s each on 16 vCPUs (AMD EPYC, Intel Xeon).", "PBEsol single points without a core hole and with each, in VASP, from a semilocal warm-up, 3 runs (144 to 145 atoms): 370 to 549 s each on 16 vCPUs (AMD EPYC).", "PBEsol single point without a core hole, in VASP, from a semilocal warm-up (144 atoms): 222 s on 16 vCPUs (AMD EPYC)."]}